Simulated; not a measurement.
{"title": "CH₃* + H* → CH₄(g), at two bonded surface atoms (Ga–CH₃ and As–H) on GaAs(110), strained by +1.5% in its plane", "sort": "recombinative desorption", "process": "epitaxy on GaAs from the vapour, or its doping, pretreatment or contamination", "equation": "CH₃* + H* → CH₄(g)", "surface": "GaAs(110), strained by +1.5% in its plane: unreconstructed, and the face of cleavage rather than the usual one of growth. It is clean but for the reacting site. The site is two bonded surface atoms (Ga and As), of which the first bears CH₃ and the second H. In the equation, * marks a group on the surface.", "series": [{"series": "recombinative desorption, as the strain changes (reaction: CH₃* + H* → CH₄(g); crystal: GaAs; face: (110); cover of the other sites: none; at two bonded surface atoms (Ga–CH₃ and As–H))", "what_changes": "the strain", "here": "strained by +1.5% in its plane"}, {"series": "recombinative desorption, as the reaction changes (crystal: GaAs; face: (110); cover of the other sites: none; site: two bonded surface atoms; strain: strained by +1.5% in its plane)", "what_changes": "the reaction", "here": "CH₃* + H* → CH₄(g), at two bonded surface atoms (Ga–CH₃ and As–H)"}], "method": {"slab": "The slab has 5 atomic layers, and was built, before its strain, at the bulk's r²SCAN+rVV10 lattice constants. Its lowest layer is held, as is the underside's ending of H. The top's reconstruction and cover were chosen, and weren't tested against others. For this record DFT relaxed all but the 24 held atoms of the slab's 77 (Ga₃₀As₃₀CH₁₆), in a periodic cell of 12.16 by 11.46 Å at 90° (1.39 nm²) that is 25 Å high.", "dft": "Plane-wave PAW DFT in our DFT code, with a cutoff of 510 eV (around which the plane waves fade out), a 2×2 mesh of k-points shifted from Γ by 0.5 and 0.5 of a step, Gaussian smearing of 0.02 eV and a dipole correction. Each gas is one molecule in a box, at the same cutoff. Structures were converged on r²SCAN+rVV10's own forces, to 0.03 eV/Å unless a doubt says otherwise, by our optimiser, in which a learned potential only chooses the next point. Each energy is then a single point with a search for lower electronic states, magnetic ones included. The values in HSE06-D3(BJ), rev-vdW-DF2, RPBE and ωB97M-V are such single points on r²SCAN+rVV10's structures, and not those methods' own minima or saddles. RPBE has no dispersion term, so can put a state that dispersion binds, as it does a large adsorbed molecule, far too high.", "search": "Paths were searched with the potential PET-MAD (PET-MAD-S 1.6, learned from r²SCAN without spin), with D3(BJ) added. From 1 choice of reacting atoms it relaxed 95 poses with the bonds half made, tried to climb from 1 of them to saddles, and drove the bonds from 10 other starts, and found 6 paths, repeats included. One of the lowest paths was then tried in DFT. Each saddle has a negative curvature in DFT, and was followed down on both sides. A lower path, or another reaction altogether, may exist.", "zero_point_terms": "They are harmonic, from the vibrations of 11 atoms at and around the reacting bonds, with all the others held. Each is for r²SCAN+rVV10's own states, and needn't suit a method whose value is between others.", "warnings": "The optimiser's points go through the program's interface for dynamics, which can warn of a trajectory's energy whenever the search jumps to an unrelated structure. A real change of electronic state at a given structure shows against its single point, and is then listed as a doubt."}, "known_errors": ["This sort of step missed our check against measurements. Against 6 measured barriers to the desorption of H₂ from Si, Ge and diamond, and of HCl and HBr from Ge, with zero-point terms added and the lowest of our mechanisms for each, r²SCAN+rVV10 was off by 0.33 eV on average (15% of their mean size), and too high in 4. On the same structures the error was 0.34 eV (15%) in HSE06-D3(BJ), 0.43 eV (19%) in rev-vdW-DF2, 0.49 eV (21%) in RPBE. Of 8 differences over 0.3 eV between those cases, r²SCAN+rVV10 had the right sign in 8, and was off by 0.63 eV (39%) on average. Most of the references rest on desorption peaks with an assumed prefactor, and are uncertain by about 15%. The largest misses, on diamond, are each for one mechanism. ", "In 94 random steps of this kind, a second search with two to four times the tries found a path more than 0.1 eV lower, or one with no barrier, in 6, where barriers averaged 1.0 eV. Six slower ones hadn't ended, and neither search can find a mechanism that wasn't among its routes.", "On our structures, mostly of non-metals, VASP's single points repeated 133 of r²SCAN+rVV10's barriers to 0.008 eV on average (1% of their mean size), and 159 reaction energies to 0.012 eV (1%). A finer k-mesh moved such values by under 0.01 eV on average (under 1%), and by 0.17 eV at most.", "Energies are electronic ones, extrapolated to no smearing, with no zero-point, thermal or entropy terms and no spin–orbit coupling. They hold for this slab and coverage, and the slab's size wasn't varied for this case."], "doubts": ["Some of these results are doubtful; see the notes after them."], "reacting_bonds": {"site_and_mechanism": "the two groups join and leave", "bonds_to_form": ["C74–H73"], "bonds_to_break": ["Ga5–C74", "As2–H73"]}, "outcome": "One saddle was found on the path.", "values": [{"quantity": "barrier", "definition": "The energy of the saddle less that of the surface before the step. The path itself starts 0.46 eV above the latter, and no barrier between those two was calculated.", "eV": {"r²SCAN+rVV10": 1.56, "HSE06-D3(BJ)": 1.64, "rev-vdW-DF2": 1.47, "RPBE": 1.5, "ωB97M-V": 1.84}, "agreement": "The slab's 4 methods with dispersion span 0.37 eV, or 24% of r²SCAN+rVV10's value.", "zero_point_term_to_add_eV": {"r²SCAN+rVV10": -0.07}}, {"quantity": "reverse barrier", "definition": "The energy of the saddle less that of the path's end.", "eV": {"r²SCAN+rVV10": 1.86, "HSE06-D3(BJ)": 1.93, "rev-vdW-DF2": 1.88, "RPBE": 2.02, "ωB97M-V": 2.11}, "agreement": "The slab's 4 methods with dispersion span 0.25 eV, or 13% of r²SCAN+rVV10's value.", "zero_point_term_to_add_eV": {"r²SCAN+rVV10": -0.13}}, {"quantity": "reaction energy", "definition": "The energy of the products apart less that of the surface before the step. It's negative where the step releases energy. The surface after is the lowest of 2 relaxed forms.", "eV": {"r²SCAN+rVV10": -0.11, "HSE06-D3(BJ)": -0.06, "rev-vdW-DF2": -0.26, "RPBE": -0.65, "ωB97M-V": -0.05}, "agreement": "The slab's 4 methods with dispersion agree on the sign, and span 0.21 eV, or 191% of r²SCAN+rVV10's value. RPBE, without dispersion, has the same sign as r²SCAN+rVV10.", "zero_point_term_to_add_eV": {"r²SCAN+rVV10": 0.03}}, {"quantity": "reaction energy before anything leaves", "definition": "The energy of the path's end less that of the surface before the step.", "eV": {"r²SCAN+rVV10": -0.3, "HSE06-D3(BJ)": -0.28, "rev-vdW-DF2": -0.41, "RPBE": -0.51, "ωB97M-V": -0.27}, "agreement": "The slab's 4 methods with dispersion agree on the sign, and span 0.14 eV, or 47% of r²SCAN+rVV10's value. RPBE, without dispersion, has the same sign as r²SCAN+rVV10.", "zero_point_term_to_add_eV": {"r²SCAN+rVV10": 0.06}}, {"quantity": "desorption energy of what leaves", "definition": "The energy of the products apart less that of the path's end. It includes the surface's relaxation afterwards, and no barrier to it was searched for.", "eV": {"r²SCAN+rVV10": 0.19, "HSE06-D3(BJ)": 0.23, "rev-vdW-DF2": 0.15, "RPBE": -0.13, "ωB97M-V": 0.22}, "agreement": "The slab's 4 methods with dispersion agree on the sign, and span 0.08 eV, or 42% of r²SCAN+rVV10's value. RPBE, without dispersion, has the opposite sign to r²SCAN+rVV10.", "zero_point_term_to_add_eV": {"r²SCAN+rVV10": -0.03}}], "rate_constants": {"about": "log₁₀ of rates in s⁻¹ over one saddle at one site, by harmonic transition-state theory. Each takes its method's energies, and r²SCAN+rVV10's quantum vibrations of the atoms that the zero-point terms cover, with those under 50 cm⁻¹ raised to that. The spread is that of the methods with dispersion. It isn't the whole error, since tunnelling, other paths, anharmonic motion and the other atoms' entropy are left out. None is given where a barrier is too low for the theory, or from a molecule that the method binds by under 3kT. They haven't been checked against measurements, and aren't rates of growth or etching.", "tables": [{"of": "From the surface before the step over the saddle.", "rates": [{"celsius": 400, "log10_per_second": {"r²SCAN+rVV10": 1.8, "HSE06-D3(BJ)": 1.2, "rev-vdW-DF2": 2.4, "RPBE": 2.2, "ωB97M-V": -0.3}, "spread_in_decades": 2.7}, {"celsius": 550, "log10_per_second": {"r²SCAN+rVV10": 3.8, "HSE06-D3(BJ)": 3.3, "rev-vdW-DF2": 4.4, "RPBE": 4.2, "ωB97M-V": 2.2}, "spread_in_decades": 2.2}, {"celsius": 700, "log10_per_second": {"r²SCAN+rVV10": 5.3, "HSE06-D3(BJ)": 4.9, "rev-vdW-DF2": 5.8, "RPBE": 5.6, "ωB97M-V": 3.9}, "spread_in_decades": 1.9}]}, {"of": "Backwards from the path's end over the saddle. The molecule can desorb instead, so this doesn't rank gases by how readily they react.", "rates": [{"celsius": 400, "log10_per_second": {"r²SCAN+rVV10": null, "HSE06-D3(BJ)": -2.6, "rev-vdW-DF2": null, "RPBE": null, "ωB97M-V": -4.0}}]}]}, "states": {"about": "All of these are r²SCAN+rVV10's, unless a key names another method. An atom's number is its place in the cell, and a bonded neighbour is any atom within about 1.3 times the sum of the covalent radii, which at a saddle can be a mere contact. Energies count from the surface before the step, with any arriving gas far away. An imaginary wavenumber is from DFT's curvature along a direction that the optimiser's model gave, so its size is a lower limit. Stiff vibrations are the harmonic ones above 1300 cm⁻¹, of the atoms around the reacting bonds alone. A slab's gap and edges are those of the whole thin slab at its k-points, surface states and underside included, so they aren't the material's own. Those points omit Γ, so they can overstate even the slab's gap, and serve only to compare states. Where a molecule has no bound empty level, its LUMO is a state of its box. The dipole is the whole cell's, and is positive where its positive end is on top.", "in_order": [{"state": "the surface before the step", "is": "a minimum", "energy_eV": 0.0, "lengths_Å": {"C74–H73": 4.01, "Ga5–C74": 1.97, "As2–H73": 1.51}, "stiff_vibrations_per_cm": [1445, 1446, 2183, 3021, 3111, 3116], "bonded_neighbours_Å": {"As2": "H73 1.51, Ga4 2.45, Ga14 2.47, Ga5 2.59", "Ga5": "C74 1.97, As3 2.46, As17 2.48, As2 2.59", "H73": "As2 1.51", "C74": "H75 1.09, H76 1.09, H77 1.09, Ga5 1.97"}, "bader_charges_e": {"As2": -0.3, "Ga5": 0.94, "H73": -0.22, "C74": -0.4}, "gap_eV": {"r²SCAN+rVV10": 1.8, "HSE06-D3(BJ)": 2.19}, "band_edges_from_the_vacuum_eV": {"r²SCAN+rVV10": {"highest_filled": -5.39, "lowest_empty": -3.59}, "HSE06-D3(BJ)": {"highest_filled": -5.58, "lowest_empty": -3.39}}, "dipole_e_Å": -0.05}, {"state": "the path's start", "is": "a minimum", "energy_eV": 0.46, "lengths_Å": {"C74–H73": 3.12, "Ga5–C74": 1.96, "As2–H73": 1.55}, "other_bonds_since_the_reactants": "As2–Ga5 parted"}, {"state": "the saddle", "is": "a saddle", "energy_eV": 1.56, "lengths_Å": {"C74–H73": 1.58, "Ga5–C74": 2.13, "As2–H73": 1.83}, "angles_deg": {"Ga5–C74–H73": 53, "As2–H73–C74": 168}, "imaginary_wavenumber_per_cm": 1141, "stiff_vibrations_per_cm": [1421, 1437, 1490, 2993, 3080, 3141], "bonded_neighbours_Å": {"As2": "H73 1.83, Ga4 2.42, Ga14 2.47, Ga5 2.83", "Ga5": "H73 1.73, C74 2.13, As17 2.41, As3 2.41, As2 2.83", "H73": "Ga5 1.73, As2 1.83", "C74": "H76 1.09, H75 1.09, H77 1.10, Ga5 2.13"}, "bader_charges_e": {"As2": -0.57, "Ga5": 0.86, "H73": 0.01, "C74": -0.39}, "gap_eV": {"r²SCAN+rVV10": 1.81, "HSE06-D3(BJ)": 2.2}, "dipole_e_Å": -0.03}, {"state": "the path's end", "is": "a minimum", "energy_eV": -0.3, "lengths_Å": {"C74–H73": 1.09, "Ga5–C74": 3.22, "As2–H73": 3.33}, "bonded_neighbours_Å": {"As2": "Ga4 2.43, Ga5 2.44, Ga14 2.47", "Ga5": "As17 2.42, As2 2.44, As3 2.44", "H73": "C74 1.09", "C74": "H76 1.09, H75 1.09, H73 1.09, H77 1.09"}, "bader_charges_e": {"As2": -0.63, "Ga5": 0.7, "H73": 0.0, "C74": -0.02}, "gap_eV": {"r²SCAN+rVV10": 1.76, "HSE06-D3(BJ)": 2.14}, "dipole_e_Å": -0.05}, {"state": "the surface after the step", "is": "a minimum", "bonded_neighbours_Å": {"As2": "Ga5 2.43, Ga4 2.44, Ga14 2.47", "Ga5": "As17 2.42, As2 2.43, As3 2.44"}, "bader_charges_e": {"As2": -0.63, "Ga5": 0.67}, "gap_eV": {"r²SCAN+rVV10": 1.75, "HSE06-D3(BJ)": 2.13}, "band_edges_from_the_vacuum_eV": {"r²SCAN+rVV10": {"highest_filled": -5.52, "lowest_empty": -3.76}, "HSE06-D3(BJ)": {"highest_filled": -5.69, "lowest_empty": -3.56}}, "dipole_e_Å": -0.13}, {"state": "the leaving gas", "is": "a molecule of CH₄", "lengths_Å": {"C74–H73": 1.09}, "bonded_neighbours_Å": {"H73": "C74 1.09", "C74": "H73 1.09, H76 1.09, H75 1.09, H77 1.09"}, "bader_charges_e": {"H73": -0.01, "C74": 0.02}, "homo_lumo_gap_eV": {"r²SCAN+rVV10": 9.74, "HSE06-D3(BJ)": 10.18}}]}, "structures": {"about": "Positions in Å of the reacting groups and the atoms that hold them, with the vacuum along +z. The slab is periodic in its plane, so two bonded atoms may be printed a cell apart. The minima and saddles are r²SCAN+rVV10's.", "the path's start": "As2 3.94 1.22 15.32; As3 8.14 1.18 15.41; Ga4 1.89 2.36 14.72; Ga5 6.54 3.00 15.28; Ga14 4.00 -0.09 13.23; As17 6.13 4.24 13.21; H73 4.74 2.31 14.56; C74 6.01 3.85 16.96; H75 5.05 4.35 16.86; H76 5.95 3.10 17.75; H77 6.76 4.59 17.23", "the saddle": "As2 3.97 1.14 15.43; As3 8.13 1.15 15.41; Ga4 1.98 2.35 14.75; Ga5 6.31 2.66 14.97; Ga14 4.08 -0.02 13.26; As17 6.07 4.23 13.16; H73 4.93 2.59 16.01; C74 5.80 3.65 16.79; H75 4.87 4.22 16.89; H76 5.97 3.03 17.67; H77 6.61 4.38 16.70", "the path's end": "As2 4.05 1.19 15.39; As3 8.11 1.20 15.39; Ga4 2.03 2.38 14.74; Ga5 6.08 2.39 14.76; Ga14 4.05 -0.06 13.27; As17 6.08 4.25 13.21; H73 5.04 3.69 17.35; C74 6.05 4.09 17.50; H75 5.99 4.94 18.17; H76 6.69 3.32 17.94; H77 6.47 4.44 16.56"}, "notes_on_the_results": {"doubts": ["The path's start lies 0.46 eV above the surface before the step. No path up to it was converged, so a higher saddle may lie there."]}, "run_times": ["relaxations with the learned potential PET-MAD and D3(BJ) (77 atoms): 20 s on 8 vCPUs (AMD EPYC).", "search for the step's paths with the learned potential PET-MAD and D3(BJ) (77 atoms): 1,463 s on 16 vCPUs (AMD EPYC).", "r²SCAN+rVV10 relaxation in our DFT code, with the learned potential PET-MAD choosing the steps, 3 runs (72 to 77 atoms): 77 to 160 s each on 16 vCPUs (Intel Xeon).", "r²SCAN+rVV10 single point in our DFT code, with a search for lower electronic states, 7 runs (72 to 77 atoms): 103 to 847 s each on 16 vCPUs (AMD EPYC, AMD EPYC 9755, Intel Xeon, Intel Xeon 6975P-C).", "r²SCAN+rVV10 search for saddles and their ends in our DFT code, with the learned potential PET-MAD choosing the steps (77 atoms): 434 s on 16 vCPUs (AMD EPYC).", "r²SCAN+rVV10 relaxation of a molecule in our DFT code, with the learned potential PET-MAD choosing the steps (5 atoms): 20 s on 8 vCPUs (AMD EPYC).", "r²SCAN+rVV10 single point of a molecule in our DFT code, with a search for lower electronic states (5 atoms): 16 s on 8 vCPUs (AMD EPYC).", "rev-vdW-DF2 single point of a molecule in our DFT code, with a search for lower electronic states (5 atoms): 15 s on 8 vCPUs (AMD EPYC).", "RPBE single point of a molecule in our DFT code, with a search for lower electronic states (5 atoms): 8 s on 8 vCPUs (AMD EPYC 9755).", "HSE06-D3(BJ) single point of a molecule in our DFT code, with a search for lower electronic states (5 atoms): 17 s on 8 vCPUs (AMD EPYC).", "ωB97M-V single point of a molecule in our DFT code, with a search for lower electronic states (5 atoms): 40 s on 8 vCPUs (AMD EPYC).", "rev-vdW-DF2 single point in our DFT code, with a search for lower electronic states (77 atoms): 142 s on 16 vCPUs (Intel Xeon 6975P-C).", "RPBE single point in our DFT code, with a search for lower electronic states (77 atoms): 99 s on 16 vCPUs (AMD EPYC).", "HSE06-D3(BJ) single point in our DFT code, with a search for lower electronic states (77 atoms): 1,273 s on 16 vCPUs (Intel Xeon 6975P-C).", "ωB97M-V single point in our DFT code, with a search for lower electronic states (77 atoms): 2,186 s on 16 vCPUs (AMD EPYC).", "rev-vdW-DF2 single points on 3 structures in our DFT code, with a search for lower electronic states (77 atoms): 508 s on 16 vCPUs (Intel Xeon).", "RPBE single points on 3 structures in our DFT code, with a search for lower electronic states (77 atoms): 723 s on 16 vCPUs (Intel Xeon).", "HSE06-D3(BJ) single points on 3 structures in our DFT code, with a search for lower electronic states (77 atoms): 3,373 s on 16 vCPUs (AMD EPYC 9755).", "ωB97M-V single points on 3 structures in our DFT code, with a search for lower electronic states (77 atoms): 12,361 s on 16 vCPUs (AMD EPYC 9755).", "r²SCAN+rVV10 force constants by finite differences in our DFT code, 4 runs (72 to 77 atoms): 500 to 3,367 s each on 16 vCPUs (AMD EPYC, Intel Xeon).", "r²SCAN+rVV10 force constants by finite differences in our DFT code (5 atoms): 68 s on 8 vCPUs (AMD EPYC)."]}